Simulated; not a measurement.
{"material": "amorphous SiO₂", "defect": "Si in place of O", "method": "These results are calculated by density functional theory, in the hybrid HSE06 unless a key names another functional. The film is modelled by 6 periodic cells, with no surface, which were chosen from 12 for a low energy, a wide gap and few dangling bonds. First the learned potential PET-MAD-S 1.6 quenched them from the melt at about 80 K/ps, with springs to keep hot anions from pairing. r²SCAN then aged each by keeping whichever of over 100 local disturbances lowered it, and r²SCAN+rVV10 relaxed it to zero stress. Plain r²SCAN then relaxed its atoms once more. Each site is a random O atom of a cell. The film only relaxes about the defect, and isn't melted or annealed with it, so an impurity that was there during growth may be bonded otherwise. Our plane-wave PAW DFT code relaxed each charge at fixed volume and spin, first in r²SCAN (500 eV) from distorted starts and from the neighbouring charges' structures, and then in HSE06 (450 eV) from the best of those, at the k-point (¼, ¼, ¼), with Γ too for the band edges. Spin–orbit coupling and zero-point motion are left out. Charged cells have Kumagai and Oba's correction, and vertical levels that of Gake et al., both in our own code, with the film's dielectric constants from perturbation theory in r²SCAN, at Γ in one to three of its cells.", "known_error": "In our tests, mostly on vacancies, H and main-group guests in oxides and nitrides, a site's thermodynamic level in HSE06 moved by 0.05 eV in VASP at the same structures (root mean square), by 0.2 in a cell four times as large, and by 0.2 with 60% more starts, which moved a mean of six sites by 0.1. Most hardly moved, and a few by 1 eV or more. Those starts moved HSE06's vertical levels by 0.4 eV, and formation energies in both HSE06 and r²SCAN by 0.2, apart from two sites in Si₃N₄. Where we compared them, HSE06's gaps of such cells lay from about 1.5 eV under measured ones (SiO₂ and AlN) to about 1 over (Nb₂O₅), so whether a level near an edge is in a real film's gap isn't settled.", "check_against_measurements": "In HSE06, eleven vertical levels in amorphous oxides were 0.9 eV from measured absorption, photoemission and detrapping energies (root mean square), which misses our bar of 0.6, though an absorption also has the attraction that these leave out. The error in a change was 1.2 eV, against 2.1 for predicting none. HSE06's thermodynamic levels in two silicate glasses failed against redox potentials in melts: under 80% of pairs were in order, and changes were worse than predicting none. A melt compensates each charge and these cells don't, and the errors follow the defect's charge, by about 1 eV for each unit.", "warnings": ["Some of these results are doubtful; see the notes after them."], "definitions": "A level is the Fermi level at which two relaxed charges are equal in energy, whatever barrier lies between them. A vertical level keeps the atoms of its first charge, and has no attraction between electron and hole. Each method's edges are its own highest filled and lowest empty levels of the same cell with nothing added. They can be tail states, and they and the film's own traps can lie on the miscoordinated atoms that a fast quench leaves. U is the level at which a charge gains an electron less that at which it loses one. It is given only at sites where every carrier is on or beside the defect, so its mean needn't be the difference of the mean levels. A carrier counts as spread if under about half of it lies in a sphere of 15 atoms' volume. So small a cell can't hold a shallow, hydrogen-like state. A state with no unpaired electron is spin-restricted. Each method has its own state of each charge, which is the lowest that it found, except that one with a spread carrier has to be 0.7 eV lower to count, and one with a carrier trapped elsewhere 0.5 eV. Charges that weren't tried can be lower, as the film itself can trap further carriers. A bond is any contact within 0.45 Å of the covalent radii's sum that no third atom bridges at over 80°. Formation energies have the Fermi level at the method's own valence edge, and exchange atoms with Si and O₂ molecules. They leave out what the glass itself gained, where undoing the defect shows a gain.", "charges_tried": ["+2", "+1", "0", "−1", "−2"], "sites": 6, "levels": [{"charges": "+2/+1", "above_valence_edge_in_hse06_ev": {"mean": 2.76, "standard_deviation": 0.54, "sites": 6}, "below_conduction_edge_in_hse06_ev": {"mean": 4.73, "standard_deviation": 0.53, "sites": 6}, "above_valence_edge_by_site_in_hse06_ev": [3.27, 2.74, 2.65, 2.82, 3.28, 1.82], "above_valence_edge_in_r2scan_ev": {"mean": 1.8, "standard_deviation": 0.54, "sites": 6}}, {"charges": "+1/0", "above_valence_edge_in_hse06_ev": {"mean": 3.61, "standard_deviation": 0.52, "sites": 6}, "below_conduction_edge_in_hse06_ev": {"mean": 3.88, "standard_deviation": 0.55, "sites": 6}, "above_valence_edge_by_site_in_hse06_ev": [2.62, 4.09, 3.66, 3.71, 3.99, 3.59], "above_valence_edge_in_r2scan_ev": {"mean": 2.81, "standard_deviation": 0.52, "sites": 6}}, {"charges": "0/−1", "above_valence_edge_in_hse06_ev": {"mean": 6.04, "standard_deviation": 0.65, "sites": 6}, "below_conduction_edge_in_hse06_ev": {"mean": 1.46, "standard_deviation": 0.63, "sites": 6}, "above_valence_edge_by_site_in_hse06_ev": [6.66, 6.64, 6.56, 5.28, 5.68, 5.4], "above_valence_edge_in_r2scan_ev": {"mean": 5.06, "standard_deviation": 0.66, "sites": 6}}, {"charges": "−1/−2", "above_valence_edge_in_hse06_ev": {"mean": 7.0, "standard_deviation": 0.41, "sites": 6}, "below_conduction_edge_in_hse06_ev": {"mean": 0.49, "standard_deviation": 0.41, "sites": 6}, "above_valence_edge_by_site_in_hse06_ev": [7.33, 6.48, 7.15, 7.32, 7.24, 6.48], "above_valence_edge_in_r2scan_ev": {"mean": 6.15, "standard_deviation": 0.42, "sites": 6}}, {"charges": "+2/0", "above_valence_edge_in_hse06_ev": {"mean": 3.19, "standard_deviation": 0.33, "sites": 6}, "below_conduction_edge_in_hse06_ev": {"mean": 4.31, "standard_deviation": 0.35, "sites": 6}, "above_valence_edge_by_site_in_hse06_ev": [2.94, 3.41, 3.16, 3.27, 3.64, 2.7], "above_valence_edge_in_r2scan_ev": {"mean": 2.3, "standard_deviation": 0.34, "sites": 6}}, {"charges": "0/−2", "above_valence_edge_in_hse06_ev": {"mean": 6.52, "standard_deviation": 0.38, "sites": 6}, "below_conduction_edge_in_hse06_ev": {"mean": 0.97, "standard_deviation": 0.36, "sites": 6}, "above_valence_edge_by_site_in_hse06_ev": [7.0, 6.56, 6.86, 6.3, 6.46, 5.94], "above_valence_edge_in_r2scan_ev": {"mean": 5.6, "standard_deviation": 0.39, "sites": 6}}], "vertical_levels": [{"from_charge": "+2", "to_charge": "+1", "above_valence_edge_in_hse06_ev": {"mean": 4.79, "standard_deviation": 0.87, "sites": 6}, "below_conduction_edge_in_hse06_ev": {"mean": 2.7, "standard_deviation": 0.87, "sites": 6}, "above_valence_edge_by_site_in_hse06_ev": [5.12, 5.08, 4.91, 5.42, 5.18, 3.05]}, {"from_charge": "+1", "to_charge": "+2", "above_valence_edge_in_hse06_ev": {"mean": 0.9, "standard_deviation": 0.5, "sites": 6}, "below_conduction_edge_in_hse06_ev": {"mean": 6.59, "standard_deviation": 0.49, "sites": 6}, "above_valence_edge_by_site_in_hse06_ev": [1.16, 1.05, 0.21, 1.55, 1.04, 0.41]}, {"from_charge": "+1", "to_charge": "0", "above_valence_edge_in_hse06_ev": {"mean": 5.34, "standard_deviation": 0.31, "sites": 6}, "below_conduction_edge_in_hse06_ev": {"mean": 2.15, "standard_deviation": 0.3, "sites": 6}, "above_valence_edge_by_site_in_hse06_ev": [5.52, 5.41, 4.9, 5.77, 5.35, 5.09]}, {"from_charge": "0", "to_charge": "+1", "above_valence_edge_in_hse06_ev": {"mean": 2.2, "standard_deviation": 0.57, "sites": 6}, "below_conduction_edge_in_hse06_ev": {"mean": 5.29, "standard_deviation": 0.59, "sites": 6}, "above_valence_edge_by_site_in_hse06_ev": [1.31, 2.91, 2.38, 1.9, 2.63, 2.09]}, {"from_charge": "0", "to_charge": "−1", "above_valence_edge_in_hse06_ev": {"mean": 7.66, "standard_deviation": 0.45, "sites": 6}, "below_conduction_edge_in_hse06_ev": {"mean": -0.16, "standard_deviation": 0.44, "sites": 6}, "above_valence_edge_by_site_in_hse06_ev": [7.94, 7.98, 8.08, 7.46, 7.62, 6.87], "notes_on_hse06": ["At 4 of the 6 sites it lies within the conduction band."]}, {"from_charge": "−1", "to_charge": "0", "above_valence_edge_in_hse06_ev": {"mean": 4.46, "standard_deviation": 0.34, "sites": 6}, "below_conduction_edge_in_hse06_ev": {"mean": 3.03, "standard_deviation": 0.31, "sites": 6}, "above_valence_edge_by_site_in_hse06_ev": [5.11, 4.37, 4.23, 4.2, 4.56, 4.32]}, {"from_charge": "−1", "to_charge": "−2", "above_valence_edge_in_hse06_ev": {"mean": 8.42, "standard_deviation": 0.15, "sites": 6}, "below_conduction_edge_in_hse06_ev": {"mean": -0.93, "standard_deviation": 0.14, "sites": 6}, "above_valence_edge_by_site_in_hse06_ev": [8.65, 8.26, 8.34, 8.35, 8.55, 8.36], "notes_on_hse06": ["At all 6 sites it lies within the conduction band."]}, {"from_charge": "−2", "to_charge": "−1", "above_valence_edge_in_hse06_ev": {"mean": 5.49, "standard_deviation": 0.42, "sites": 6}, "below_conduction_edge_in_hse06_ev": {"mean": 2.0, "standard_deviation": 0.42, "sites": 6}, "above_valence_edge_by_site_in_hse06_ev": [5.93, 4.83, 5.9, 5.63, 5.47, 5.2]}], "u_by_charge_in_hse06_ev": {"+1": {"mean": 0.85, "standard_deviation": 0.82, "sites": 6}, "0": {"mean": 2.43, "standard_deviation": 0.95, "sites": 6}, "−1": {"mean": 0.96, "standard_deviation": 0.78, "sites": 6}}, "states_in_hse06": [{"charge": "+2", "sites_by_where_its_carriers_lie": {"on or beside the defect": 6}, "sites_where_it_is_the_lowest_of_the_charges_tried_somewhere_in_the_gap": 6, "sites_by_unpaired_electrons": {"0": 6}, "sites_with_a_new_bond_between_anions": {"O–Si": 6}, "bonds_of_the_added_Si": {"O": {"mean_number": 2.0, "mean_length_angstrom": 1.71}, "Si": {"mean_number": 1.8, "mean_length_angstrom": 2.38}}, "formation_energy_in_r2scan_ev": {"mean": 3.35, "standard_deviation": 0.65, "sites": 6}}, {"charge": "+1", "sites_by_where_its_carriers_lie": {"on or beside the defect": 6}, "sites_where_it_is_the_lowest_of_the_charges_tried_somewhere_in_the_gap": 5, "sites_by_unpaired_electrons": {"1": 6}, "sites_by_element_with_most_spin": {"Si": 6}, "sites_with_a_new_bond_between_anions": {"O–Si": 6}, "spin_on_the_added_Si_where_the_state_has_unpaired_electrons": {"mean": 0.55, "standard_deviation": 0.2, "sites": 6}, "bonds_of_the_added_Si": {"Si": {"mean_number": 1.8, "mean_length_angstrom": 2.34}, "O": {"mean_number": 1.3, "mean_length_angstrom": 1.71}}, "formation_energy_in_r2scan_ev": {"mean": 5.15, "standard_deviation": 0.56, "sites": 6}}, {"charge": "0", "sites_by_where_its_carriers_lie": {"on or beside the defect": 6}, "sites_where_it_is_the_lowest_of_the_charges_tried_somewhere_in_the_gap": 6, "sites_by_unpaired_electrons": {"0": 6}, "sites_with_a_new_bond_between_anions": {"O–Si": 3}, "bonds_of_the_added_Si": {"Si": {"mean_number": 2.2, "mean_length_angstrom": 2.33}, "O": {"mean_number": 1.0, "mean_length_angstrom": 1.82}}, "formation_energy_in_r2scan_ev": {"mean": 7.96, "standard_deviation": 0.52, "sites": 6}}, {"charge": "−1", "sites_by_where_its_carriers_lie": {"on or beside the defect": 6}, "sites_where_it_is_the_lowest_of_the_charges_tried_somewhere_in_the_gap": 5, "sites_by_unpaired_electrons": {"1": 6}, "sites_by_element_with_most_spin": {"Si": 6}, "sites_with_a_new_bond_between_anions": {"O–Si": 1}, "spin_on_the_added_Si_where_the_state_has_unpaired_electrons": {"mean": 0.6, "standard_deviation": 0.12, "sites": 6}, "bonds_of_the_added_Si": {"Si": {"mean_number": 2.2, "mean_length_angstrom": 2.26}, "O": {"mean_number": 0.2, "mean_length_angstrom": 1.7}}, "formation_energy_in_r2scan_ev": {"mean": 13.01, "standard_deviation": 0.48, "sites": 6}}, {"charge": "−2", "sites_where_it_is_the_lowest_of_the_charges_tried_somewhere_in_the_gap": 6, "sites_by_unpaired_electrons": {"0": 6}, "sites_with_a_new_bond_between_anions": {"O–Si": 1}, "bonds_of_the_added_Si": {"Si": {"mean_number": 3.2, "mean_length_angstrom": 2.33}, "O": {"mean_number": 0.2, "mean_length_angstrom": 1.79}}, "formation_energy_in_r2scan_ev": {"mean": 19.16, "standard_deviation": 0.66, "sites": 6}}], "film": {"cells": 6, "atoms_in_a_cell": {"O": 72, "Si": 36}, "atoms_of_all_its_cells_by_number_of_bonds_in_r2scan": {"O": {"2": 432}, "Si": {"4": 216}}, "density_in_r2scan_rvv10_g_per_cm3": 2.26, "static_dielectric_constant_in_r2scan": 3.8, "electronic_dielectric_constant_in_r2scan": 2.14, "gap_in_hse06_ev": 7.49, "gap_in_r2scan_ev": 6.37, "cells_found_to_trap_one_hole_stably_with_nothing_added_in_hse06": "2 of 6", "cells_found_to_trap_one_electron_stably_with_nothing_added_in_hse06": "1 of 6"}, "notes_on_the_results": {"warnings": ["HSE06 often shares a hole between two O in silica, as at five of our six sites of Al there, where spin resonance finds it on one."]}, "run_times": ["a batch of r²SCAN relaxations in our DFT code, 187 runs (108 atoms): 15 to 713 s each on 16 vCPUs (AMD EPYC, Intel Xeon).", "a batch of r²SCAN single points in our DFT code, 6 runs (108 atoms): 9 to 12 s each on 16 vCPUs (AMD EPYC).", "a batch of HSE06 relaxations in our DFT code, 47 runs (2 to 108 atoms): 22 to 913 s each on 16 vCPUs (AMD EPYC).", "a batch of HSE06 single points in our DFT code, 12 runs (108 atoms): 28 to 1,461 s each on 16 vCPUs (AMD EPYC)."]}